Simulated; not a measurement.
{"formula": "La2YAu3", "space_group": "Cmmm", "property": "electric field gradients and quadrupole couplings", "method": {"name": "r²SCAN", "program": "dft", "known_error": "These runs use's own PAW data, which differ from the ground state's."}, "notes": ["The gradients are for atoms at rest. Vzz is the tensor's principal value of largest size. A coupling is the size of eQVzz/h, for the isotope's tabulated quadrupole moment Q (Stone, IAEA, INDC(NDS)-0833, 2021). A site's number counts its element's sites in the structure's order.", "Spin–orbit coupling is left out, which can move the gradients at and beside Au. In our tests it moved some heavy elements' by next to nothing, and Bi's in Bi₂Se₃ by over half."], "caution": "Some of these results are doubtful; see the notes after them.", "structure": {"cell": {"a": 5.135, "b": 15.968, "c": 3.728}, "sites": [["La", "4i", 0, 0.3309, 0], ["Y", "2a", 0, 0, 0], ["Au", "2c", 0.5, 0, 0.5], ["Au", "4j", 0, 0.1496, 0.5]], "relaxed_in": "r²SCAN", "starting_structure": "a calculated one from the Alexandria database"}, "values": {"sites": {"La": {"Vzz_1e21_V_per_m2": -1.47, "asymmetry": 0.27, "isotope": "139La", "quadrupole_coupling_size_MHz": 7.31, "highest_NQR_line_MHz": 1.55}, "Y": {"Vzz_1e21_V_per_m2": -1.9, "asymmetry": 0.97}, "Au1": {"Vzz_1e21_V_per_m2": -3.92, "asymmetry": 0.06, "Vzz_axis": "along a", "isotope": "197Au", "quadrupole_coupling_size_MHz": 51.8, "highest_NQR_line_MHz": 25.9}, "Au2": {"Vzz_1e21_V_per_m2": -6.03, "asymmetry": 0.75, "Vzz_axis": "along b", "isotope": "197Au", "quadrupole_coupling_size_MHz": 79.8, "highest_NQR_line_MHz": 43.5}}}, "ground_state": {"method": "r²SCAN", "program": "dft", "energy_above_hull_meV_per_atom": 64, "magnetic_order": "none"}, "notes_on_the_results": {"notes": ["By Löwdin's projections in the DFT code, Au1's d orbitals hold 9.61 electrons, and dxy + dx²−y² − (dxz + dyz)/2 − dz² is 0.00, with z along the axis of Vzz; Au2's d orbitals hold 9.58 electrons, and dxy + dx²−y² − (dxz + dyz)/2 − dz² is −0.01, with z along the axis of Vzz. These counts move charge from anions to cations, so they compare only between sites with like neighbours, and to about 0.03 electron. A positive imbalance makes Vzz more positive, but uneven p orbitals, which aren't counted, often outweigh it.", "The gradient at Au1 and Au2 is less sure than the known error says. Those of linear gold(I) were 11 to 38% too small, and those of square-planar gold(III) up to 1.9 mm/s off, most of all where the measured one is near zero.", "At La and Y, a coarser mesh of k-points may change the gradient by up to a quarter, or by 0.04 × 10²¹ V/m² where it is small.", "Where the asymmetry is near 1, Vzz's sign and axis say little."]}, "run_times": {"this_property": ["r²SCAN single point with electric field gradients (6 atoms, 2,688 k-points): 3.0 min on 4 vCPUs (Intel Xeon).", "r²SCAN single point with electric field gradients on a coarser k-mesh as a check (6 atoms, 1,296 k-points): 75 s on 4 vCPUs (Intel Xeon).", "r²SCAN single point (6 atoms, 560 k-points): 27 s on 4 vCPUs (Intel Xeon).", "Together these used 19 vCPU-minutes."]}}